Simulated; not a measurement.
{"formula": "Mg5RhPd4", "space_group": "P4/mmm", "property": "Bader charges", "method": {"name": "r²SCAN, with Bader's analysis of the density", "program": "our DFT code", "known_error": "In our tests on over 100 crystals, our DFT code's and VASP's mean charges of an element differed by 0.01 e in the median, and by about 0.3 e at most, in perchlorates, where our DFT code's match a calculation with all the electrons."}, "notes": ["Sites are numbered by element in the order of the structure's list, and are given only where an element's atoms differ by 0.05 e or more.", "A Bader charge is not an oxidation state: in a salt it's usually smaller, and in an alloy it also counts how the atoms share the space.", "Our own script averages the atoms' charges, and gives any maximum of the density on a bond between two like atoms of a non-metal or metalloid to those atoms.", "Electrons between the atoms, as in an electride, count as an atom's unless the density has a maximum there."], "values": {"mean_charges_e": {"Mg": 1.58, "Rh": -1.75, "Pd": -1.54}, "charges_of_unlike_sites_e": {"Pd1": -1.58, "Pd2": -1.5}, "mean_basin_volumes_Å3": {"Mg": 5.4, "Rh": 25.6, "Pd": 25.5}}, "structure": {"cell": {"a": 3.171, "c": 15.369}, "sites": [["Mg", "1a", 0, 0, 0], ["Mg", "2g", 0, 0, 0.2017], ["Mg", "2g", 0, 0, 0.4049], ["Rh", "1d", 0.5, 0.5, 0.5], ["Pd", "2h", 0.5, 0.5, 0.1005], ["Pd", "2h", 0.5, 0.5, 0.3012]], "relaxed_in": "r²SCAN", "starting_structure": "a calculated one from the Alexandria database"}, "ground_state": {"method": "r²SCAN", "program": "our DFT code", "energy_above_hull_meV_per_atom": 6, "magnetic_order": "none"}, "run_times": {"this_property": ["Our DFT code, r²SCAN single point with Bader charges (10 atoms, 576 k-points): 22 s on 4 vCPUs (AMD EPYC)."]}}